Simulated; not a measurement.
{"formula": "Mn2SiO4", "space_group": "Pnma", "property": "relaxed structure and ground state", "method": {"name": "optB88-vdW", "program": "VASP 6.6.1", "in_general": "The crystal is relaxed with density functional theory in VASP, a plane-wave PAW code, using optB88-vdW, a nonlocal van der Waals functional, with spin. DFT starts from a learned potential's guess (PET-MAD or PET-OMat) where that lies near the starting structure, and from the starting structure too where the guess goes far. A few collinear magnetic orders are tried wherever a moment survives, and the relaxation keeps the starting symmetry unless such an order lowers it. All this is at 0 K, for perfectly ordered crystals, without zero-point energy, spin–orbit coupling or a Hubbard U. VASP gives the energies, forces and stresses, and our own optimiser moves the atoms and the cell, with the stress corrected for the finite cutoff.", "caveats": ["This functional's exchange is a GGA's, which makes a magnetic insulator's gap far too narrow, or closes it. In our test rev-vdW-DF2 gave NiCl₂ 1.0 eV, where HSE06 gave 4.2."]}, "notes": ["This functional's exchange is a GGA's, which makes a magnetic insulator's gap far too narrow, or closes it. In our test rev-vdW-DF2 gave NiCl₂ 1.0 eV, where HSE06 gave 4.2."], "structure": {"cell": {"a": 10.54, "b": 6.268, "c": 4.919}, "sites": [["Mn", "4a", 0, 0, 0], ["Mn", "4c", 0.2167, 0.25, 0.4821], ["Si", "4c", 0.4025, 0.25, 0.9269], ["O", "4c", 0.0481, 0.25, 0.7118], ["O", "4c", 0.4057, 0.25, 0.2588], ["O", "8d", 0.1649, 0.5392, 0.2847]], "relaxed_in": "optB88-vdW", "starting_structure": "a measured one from the Crystallography Open Database", "before_relaxation": {"space_group": "Pnma", "cell": {"a": 10.6, "b": 6.258, "c": 4.903}, "sites": [["Mn", "4a", 0, 0, 0], ["Mn", "4c", 0.2197, 0.25, 0.488], ["Si", "4c", 0.4034, 0.25, 0.9275], ["O", "4c", 0.044, 0.25, 0.711], ["O", "4c", 0.4069, 0.25, 0.2577], ["O", "8d", 0.1636, 0.5417, 0.2874]]}}, "values": {"volume_Å3_per_atom": 11.61, "density_g_per_cm3": 4.13, "formation_energy_eV_per_atom": -2.156, "band_gap_eV": 1.35, "least_direct_gap_eV": 1.4, "magnetic_order": "antiferromagnetic", "net_spin_moment_μB_per_formula_unit": 0.0, "largest_atomic_spin_moment_μB": 4.13}, "measured": ["Measured at an unlisted temperature: a = 10.600 Å, b = 6.258 Å and c = 4.903 Å (Yamazaki and Toraya, Journal of Applied Crystallography, 1999; COD 9015849). The relaxed volume is 0.1% smaller. In the measured cell, the relaxed fractional coordinates put every atom within 0.05 Å of its measured place."], "notes_on_the_results": {"notes": ["Relaxed Mn₂SiO₄: space group Pnma, 28 atoms in the primitive cell, 11.61 Å³ per atom, 4.13 g/cm³", "Neighbours: Mn1 has 6 O (2 at 2.17, 2 at 2.20 and 2 at 2.25 Å) [MnO₆ octahedron, angles 72 to 108°]. Mn2 has 6 O at 2.11 to 2.35 Å [MnO₆ octahedron, uneven bonds, angles 68 to 117°]. Si has 4 O (1 at 1.63, 2 at 1.66 and 1 at 1.68 Å) [SiO₄ tetrahedron, angles 103 to 116°]. O1 has 1 Si at 1.68 Å and 3 Mn (1 at 2.11 and 2 at 2.17 Å). O2 has 1 Si at 1.63 Å and 3 Mn (2 at 2.20 and 1 at 2.28 Å). O3 has 1 Si at 1.66 Å and 3 Mn (1 at 2.13, 1 at 2.25 and 1 at 2.35 Å). The shortest Mn–Si distance is 2.81 Å, Mn–Mn 3.13 Å and Si–Si 3.82 Å.", "Formation energy: −2.156 eV per atom, from antiferromagnetic γ-Mn (space group I4/mmm, not its usual form), Si (space group Fd-3m) and O₂ molecules.", "Magnetism: antiferromagnetic, with no net moment. Spins are parallel out to 3.37 Å, and opposed in all of the Mn1–Mn2 pairs at 3.65 Å and in all at 3.76 Å. The spins form alternating (001) layers, 2.5 Å apart. The moments within atomic spheres, whose radii are about 0.4 of each atom's shortest bond and so grow with it, are Mn1 ±4.13, Mn2 ±4.06, O1 ±0.04, O2 ±0.09 μB.", "This is the lowest state found from 36 collinear starts. On the structure relaxed from parallel spins, rougher runs with fewer k-points give the states these energies in meV per Mn, by the share of pairs that are opposed: this order (none of Mn1–Mn1 at 3.14 Å, all of Mn1–Mn2 at 3.69 Å, none of Mn1–Mn1 at 5.84 Å and all at 5.86 Å), −65; all of Mn1–Mn1 at 3.14 Å, half of Mn1–Mn2 at 3.69 Å, all of Mn1–Mn1 at 5.84 Å and all at 5.86 Å, −64; all of Mn1–Mn1 at 3.14 Å, half of Mn1–Mn2 at 3.69 Å, all of Mn1–Mn1 at 5.84 Å and none at 5.86 Å, −64; parallel, 0. With each relaxed and with the full k-points, this state lies 69 meV per Mn below parallel spins. The list leaves out further states, from −64 up.", "By our own fit to the orders' energies, the Mn1–Mn1 pairs at 3.14 Å favour opposed spins, yet this order has them parallel. So a non-collinear order, which this search leaves out, is likely to be lower.", "Band gap (optB88-vdW): 1.35 eV, indirect, from the zone-boundary point k = (0, 0, 0.5) to Γ. The least direct gap is 1.40 eV, at Γ. Here k is in the reciprocal axes of the conventional cell."]}, "run_times": {"this_calculation": ["The learned potential PET-OMat, first guess at the structure, which DFT may not use (28 atoms): 11 s on 4 vCPUs (Intel Xeon).", "VASP, optB88-vdW single point, 42 runs (spin-polarised): from 2.4 min (28 atoms, 36 k-points, light settings) to 15 min (56 atoms, 16 k-points, light settings) on 32 vCPUs, summing to 3.4 h.", "The learned potential PET-OMat, finite-difference Hessian to precondition DFT's relaxation, 4 runs (28 atoms): 9 to 13 s each on 4 vCPUs, summing to 42 s.", "VASP, optB88-vdW relaxation, 4 runs (28 atoms, spin-polarised): from 7.5 min to 14 min (both of those: 18 k-points, 4 steps) on 32 vCPUs (AMD EPYC), summing to 43 min.", "VASP, optB88-vdW single point with band energies (28 atoms, 72 k-points, bands at 109 k-points, spin-polarised): 23 min on 32 vCPUs (AMD EPYC).", "Together these used 145 vCPU-hours."]}}